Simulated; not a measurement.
{"formula": "Cu2IBr3", "space_group": "Pm", "property": "refractive index and optical absorption", "method": {"name": "r²SCAN+rVV10 by independent particles, moved to HSE06's gap, without excitons, local fields, phonons or spin–orbit coupling", "program": "dft", "known_error": "We have no test on magnets, and in our tests on 54 other crystals with direct gaps over 1.2 eV, it missed the refractive index measured below the gap by 3% on average."}, "notes": ["Spin–orbit coupling, which is left out, may change the gap and this spectrum.", "The onsets share the error of HSE06's gap. In our tests on 44 magnetic insulators of 3d metals, HSE06 missed the measured gap, mostly an edge of absorption, by 0.7 eV on average, and was usually too wide.", "The remaining notes are on the crystal's structure and ground state.", "r²SCAN binds monovalent Cu in halides too weakly against divalent Cu and the metal, by 0.3 to 0.5 eV for each Cu atom in our tests against measurement. So it makes the real CuCl, CuBr and CuI unstable, and halides with less Cu too stable.", "The ground state's band edges weren't searched for again with spin–orbit coupling, so its gap with that may be too wide. The ground state's two gaps alone don't show whether spin–orbit coupling has inverted the bands.", "Without a U, the gap in r²SCAN+rVV10 of a compound with moments on an open d shell can be several times too narrow.", "r²SCAN+rVV10 can choose the wrong magnetic order, or give one to a crystal that really has none."], "caution": "The crystal's structure or ground state is in some doubt; see the notes after the results.", "structure": {"cell": {"a": 7.239, "b": 3.538, "c": 7.198, "beta": 119.68}, "sites": [["Cu", "1a", 0, 0, 0], ["Cu", "1b", 0.4863, 0.5, 0.4909], ["I", "1a", 0.7422, 0, 0.4827], ["Br", "1a", 0.2649, 0, 0.5043], ["Br", "1b", 0.2306, 0.5, -0.0007], ["Br", "1b", 0.7705, 0.5, 0.0015]], "relaxed_in": "r²SCAN+rVV10", "starting_structure": "a calculated one from the Open Quantum Materials Database"}, "values": {"refractive_index_at_long_wavelengths": 2.77, "electronic_permittivity": 8.1, "refractive_index_at_589_nm": 2.41, "refractive_index_at_589_nm_by_polarisation": {"at 6° from b": 3.32, "at 6° from a": 1.91, "perpendicular to the ab plane": 2.01}, "birefringence_at_long_wavelengths": 1.545, "birefringence_at_589_nm": 1.41, "abbe_number": null, "onset_of_direct_absorption_at_1_per_μm_eV": 1.29, "onset_above_band_gap_eV": 0.01, "onset_of_direct_absorption_at_10_per_μm_eV": 1.8, "direct_absorption_at_589_nm_per_μm": 49, "efficiency_of_an_ideal_solar_cell_0.5_μm_thick_by_direct_absorption_percent": 32.1}, "ground_state": {"method": "r²SCAN+rVV10", "program": "dft", "energy_above_hull_meV_per_atom": 9, "magnetic_order": "antiferromagnetic"}, "notes_on_the_results": {"notes": ["Every transition is moved up by 1.09 eV, which makes the least direct gap 1.28 eV, as in HSE06. That is also its band gap.", "The transition across r²SCAN+rVV10's least direct gap is forbidden or nearly so: its Kane energy 2|p|²/m is under 0.01 eV. No transition at that point up to 3.0 eV higher has a mean Kane energy of 1 eV.", "The polarisations' onsets lie close together: their spread, from where one reaches 1 per μm to where all do, is 0.02 eV.", "Up to 8 eV, the mean ε₂, smoothed by 0.1 eV, has peaks of 20 at 1.9 eV, 4.9 at 3.2 eV, 1.4 at 4.6 eV and 6.9 at 8.0 eV.", "Light of 589 nm lies above the direct gap, so the index there is the real part of a complex one, which we haven't tested and which can change fast with the wavelength. The mean index doesn't rise from 656 nm to 486, where it is 4.53 and 1.39, so it has no Abbe number.", "The mean indices, the absorption, its onsets and the efficiency are from n and k averaged over the three principal polarisations, whose permittivities are the eigenvalues of the complex tensor. The electronic permittivity is the mean of those eigenvalues in the static limit, and so needn't be the mean index squared. At 589 nm the three polarisations have indices of 1.91, 2.01 and 3.32, and coefficients 4πk/λ of 52, 4.9 and 89 per μm. Where the polarisations differ much, a real film or powder can be far from their mean, depending on its grains' size and orientation. Strong transitions at lower photon energies push at least one polarisation's ε₁ near or below zero there. Local fields and those transitions' lifetimes would move and weaken that resonance, so the values at this wavelength are only rough.", "Sunlight (AM1.5G) offers 36.3 mA/cm² above the band gap of 1.28 eV, of which a film 500 nm thick on a mirror, with no reflection at its front, absorbs 35.4. With only the radiative loss of a perfect absorber with that gap, a film's efficiency would be 32.1%. That is as uncertain as the absorption near the edge.", "The shift exceeds the gap that it corrects, so the strength of the absorption near the edge is uncertain. Where that absorption is strong, the index is uncertain too, even at long wavelengths. In a magnet one shift for all transitions is crude, and those within an ion's own shell, which colour many such crystals, are missing. Its magnetic order, with its orbitals, has less symmetry than the given structure, and so adds to any difference between polarisations. Domains, or warmth, would average that part out. Local fields would lower the index and the absorption most for light polarised perpendicular to its chains. If p, d or f levels of I form a band edge, spin–orbit coupling mixes them, which can brighten a weak or forbidden transition, though not one that parity forbids.", "The remaining notes are on the crystal's structure and ground state.", "In its magnetic order, a distortion shifts atoms by up to 0.03 Å, which is averaged out in the structure that is given."]}, "run_times": {"this_property": ["HSE06 single point with band energies (24 atoms, 12 k-points, bands at 7 k-points, spin-polarised): 3.0 min on 32 vCPUs (Intel Xeon).", "r²SCAN+rVV10 single point with independent-particle optics (24 atoms, 144 k-points, 36-point k-mesh for the optics, 267 bands, k·p interpolation between the k-points, spin-polarised): 6.2 min on 16 vCPUs (Intel Xeon).", "r²SCAN+rVV10 single point with independent-particle optics (24 atoms, 144 k-points, 1 k-point for the optics, 31 empty bands, spin-polarised): 7.7 min on 16 vCPUs (Intel Xeon).", "Together these used 5.3 vCPU-hours."]}}